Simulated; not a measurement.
{"formula": "RbNiPdF6", "space_group": "C2", "property": "band gap", "method": {"name": "HSE06, without phonons or spin–orbit coupling", "program": "dft", "known_error": "In our tests on 44 magnetic insulators of 3d metals, HSE06 missed the measured gap, mostly an edge of absorption, by 0.7 eV on average, and was usually too wide."}, "notes": ["The least direct gap is taken within one spin.", "Excitations within a partly filled d shell can absorb light far below this gap.", "Coordinates of k are in the reciprocal axes of the conventional cell.", "The remaining notes are on the crystal's structure and ground state.", "r²SCAN+U can choose the wrong magnetic order, or give one to a crystal that really has none."], "caution": "The crystal's structure or ground state is in some doubt; see the notes after the results.", "values": {"band_gap_eV": 2.82, "gap_type": "indirect", "valence_top_at": "Γ", "conduction_bottom_at": "zone-boundary point k = (0, 1, 0.5)", "least_direct_gap_eV": 2.85, "least_direct_gap_at": "zone-boundary point k = (0, 1, 0.5)", "sizes_of_the_largest_moments_within_atomic_spheres_μB": {"Ni": 1.75, "Pd": 0.62, "F": 0.15}}, "structure": {"cell": {"a": 5.421, "b": 9.144, "c": 6.179, "beta": 90.88}, "sites": [["Rb", "2a", 0, 0, 0], ["Ni", "2b", 0, 0.6672, 0.5], ["Pd", "2b", 0, 0.3309, 0.5], ["F", "4c", 0.1382, 0.4932, 0.6722], ["F", "4c", 0.1688, 0.8067, 0.6925], ["F", "4c", 0.179, 0.1801, 0.6691]], "relaxed_in": "r²SCAN+U (U = 2.4 eV on Ni)", "starting_structure": "a calculated one from the Alexandria database"}, "ground_state": {"method": "r²SCAN+U", "program": "dft", "energy_above_hull_meV_per_atom": 68, "band_gap_eV": 1.07, "magnetic_order": "ferromagnetic", "kind_of_order_is_decided_in_this_method": false}, "notes_on_the_results": {"notes": ["Both edges belong to the majority spin.", "The remaining notes are on the crystal's structure and ground state.", "The magnetic order is undecided, since the lowest states are too close to rank with confidence."]}, "run_times": {"this_property": ["HSE06 single point with band energies (9 atoms, 48 k-points, bands at 4 k-points, spin-polarised): 47 s on 16 vCPUs (Intel Xeon)."]}}